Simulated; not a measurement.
{"formula": "ScZrGe", "space_group": "P4/nmm", "property": "electric field gradients and quadrupole couplings", "method": {"name": "r²SCAN", "program": "dft", "known_error": "In our tests on 74 crystals, 83 quadrupole couplings of various elements lay typically 10% from the measured ones, and within 25% four times in five, though small ones can be far off."}, "notes": ["The gradients are for atoms at rest. Vzz is the tensor's principal value of largest size. A coupling is the size of eQVzz/h, for the isotope's tabulated quadrupole moment Q (Stone, IAEA, INDC(NDS)-0833, 2021)."], "caution": "Some of these results are doubtful; see the notes after them.", "structure": {"origin_choice": 2, "cell": {"a": 4.071, "c": 7.548}, "sites": [["Sc", "2c", 0.25, 0.25, 0.3488], ["Zr", "2a", 0.75, 0.25, 0], ["Ge", "2c", 0.25, 0.25, 0.7217]], "relaxed_in": "r²SCAN", "starting_structure": "a calculated one from the Alexandria database"}, "values": {"sites": {"Sc": {"Vzz_1e21_V_per_m2": -3.19, "asymmetry": 0.0, "Vzz_axis": "along c (towards a neighbouring Ge)", "isotope": "45Sc", "quadrupole_coupling_size_MHz": 17.0, "highest_NQR_line_MHz": 3.64}, "Zr": {"Vzz_1e21_V_per_m2": -3.41, "asymmetry": 0.0, "isotope": "91Zr", "quadrupole_coupling_size_MHz": 14.5, "highest_NQR_line_MHz": 4.35}, "Ge": {"Vzz_1e21_V_per_m2": -2.71, "asymmetry": 0.0, "isotope": "73Ge", "quadrupole_coupling_size_MHz": 12.8, "highest_NQR_line_MHz": 2.14}}}, "ground_state": {"method": "r²SCAN", "program": "dft", "energy_above_hull_meV_per_atom": 64, "magnetic_order": "none"}, "notes_on_the_results": {"notes": ["At Zr and Ge, a coarser mesh of k-points may change the gradient by up to a quarter, or by 0.04 × 10²¹ V/m² where it is small."]}, "run_times": {"this_property": ["r²SCAN single point with electric field gradients (6 atoms, 3,150 k-points): 11 s on 16 vCPUs (AMD EPYC).", "r²SCAN single point with electric field gradients (6 atoms, 1,452 k-points): 26 s on 4 vCPUs (AMD EPYC).", "Together these used 4.7 vCPU-minutes."]}}